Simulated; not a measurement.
{"series": "on amorphous SiO₂ with 4.1 OH per nm²: first AsL₃ binds at O–H and loses L as HL; and in this step the grafted group loses L as HL to another O–H", "what_changes": "the ligand L", "about": "These values are gathered from the members' own records, and the series may have further members that aren't given here. A pair of members is compared in the methods that have both. The methods disagree on it if two put it in opposite orders, each by more than any stated margin, and it's otherwise too close to tell if one is within that margin. Signs are counted likewise. A percentage is null where the mean size is within the margin. Agreement between methods doesn't show that they're right.", "quantities": [{"quantity": "the reaction energy, in eV", "methods_and_checks": ["Plane-wave PAW DFT on slabs in VASP 6.6.1, with no zero-point terms. A learned potential proposed the structures, r²SCAN+rVV10 converged them, and any other method is a single point on those. This sort of step missed our check against measurements. Against 4 measured apparent activation energies, of silanes with silica's OH and of water with Al–CH₃, with zero-point terms added, r²SCAN+rVV10 was off by 0.27 eV on average (31% of their mean size), and too low in 2. On the same structures the error was 0.26 eV (30%) in HSE06-D3(BJ), 0.28 eV (33%) in rev-vdW-DF2, 0.48 eV (56%) in RPBE. Of 5 differences over 0.3 eV between those cases, r²SCAN+rVV10 had the right sign in 3, and was off by 0.45 eV (55%) on average. One reference was measured in supercritical CO₂, and one is our slope through two measured rates. No barrier of a metal precursor, or on a nitride, was checked. As a rough test of energies, one molecule's ligand exchanges in r²SCAN+rVV10 released this share of a whole cycle's measured heat, which includes the film's condensation: 72% for Al₂O₃. These checks, and any counts of repeated searches, are from calculations in our DFT code, another code. On our DFT code's structures for 81 cases, VASP's barriers and energies differed from that code's by a mean 0.016 eV in r²SCAN+rVV10 (1.4% of their mean size), by 0.009 eV or less in HSE06-D3(BJ) and RPBE (under 1%), and by 0.031 eV in rev-vdW-DF2 (3%). In the 38 quickest of 64 cases that were repeated whole, r²SCAN+rVV10's values differed by a median 0.013 eV (1%). But three of those searches ended with another path or site, and had values up to fourfold, or 1.5 eV, apart. RPBE has no dispersion term, so can put a state that dispersion binds, as it does a large adsorbed molecule, far too high. The methods' agreement is therefore also counted without it. A value “on a cluster” is a hybrid's on the slab, corrected to the named method on a cluster that is cut from it, and so isn't independent of that hybrid's."], "members": [{"member": "Cl", "note": "In RPBE another of its products lies lower. Its first exchange was kept to paired silanols, and so may be at another site than that exchange's own record has. It lies at whichever site of one amorphous patch its own search chose, so a difference from another member can be that of their sites.", "r²SCAN+rVV10": 0.72, "HSE06-D3(BJ)": 0.79, "rev-vdW-DF2": 0.73, "RPBE": 0.65}, {"member": "NMe₂", "note": "Its own record lists a doubt. Its first exchange was kept to paired silanols, and so may be at another site than that exchange's own record has. It lies at whichever site of one amorphous patch its own search chose, so a difference from another member can be that of their sites.", "r²SCAN+rVV10": 0.61, "CCSD(T) on a cluster": 0.57, "HSE06-D3(BJ)": 0.57, "rev-vdW-DF2": 0.61, "RPBE": -0.07, "ωB97M-V on a cluster": 0.51}], "agreement": {"margin": 0.03, "all methods but RPBE and CCSD(T) on a cluster and ωB97M-V on a cluster": {"on_each_member's_sign": {"agree": 2, "disagree": 0}, "on_each_pair's_order": {"agree": 1, "disagree": 0}}, "all methods": {"on_each_member's_sign": {"agree": 1, "disagree": 1}, "on_each_pair's_order": {"agree": 1, "disagree": 0}}, "HSE06-D3(BJ) against r²SCAN+rVV10": {"on_each_member's_sign": {"agree": 2, "disagree": 0}, "on_each_pair's_order": {"agree": 1, "disagree": 0}, "mean_difference": 0.015, "mean_absolute_difference_as_percent_of_the_mean_size": 8.3, "mean_absolute_difference_in_changes_between_members_as_percent_of_their_mean_size": 100.0}, "rev-vdW-DF2 against r²SCAN+rVV10": {"on_each_member's_sign": {"agree": 2, "disagree": 0}, "on_each_pair's_order": {"agree": 1, "disagree": 0}, "mean_difference": 0.005, "mean_absolute_difference_as_percent_of_the_mean_size": 0.8, "mean_absolute_difference_in_changes_between_members_as_percent_of_their_mean_size": 9.1}, "RPBE against r²SCAN+rVV10": {"on_each_member's_sign": {"agree": 1, "disagree": 1}, "on_each_pair's_order": {"agree": 1, "disagree": 0}, "mean_difference": -0.375, "mean_absolute_difference_as_percent_of_the_mean_size": 56.4, "mean_absolute_difference_in_changes_between_members_as_percent_of_their_mean_size": 554.5}}}]}